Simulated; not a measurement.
{"formula": "Ba3Au2Sn7", "space_group": "Cmmm", "property": "Bader charges", "method": {"name": "r²SCAN, with Bader's analysis of the density", "program": "our DFT code", "known_error": "In our tests on over 100 crystals, our DFT code's and VASP's mean charges of an element differed by 0.01 e in the median, and by about 0.3 e at most, in perchlorates, where our DFT code's match a calculation with all the electrons."}, "notes": ["Sites are numbered by element in the order of the structure's list, and are given only where an element's atoms differ by 0.05 e or more.", "A Bader charge is not an oxidation state: in a salt it's usually smaller, and in an alloy it also counts how the atoms share the space.", "Our own script averages the atoms' charges, and gives any maximum of the density on a bond between two like atoms of a non-metal or metalloid to those atoms.", "Electrons between the atoms, as in an electride, count as an atom's unless the density has a maximum there.", "The values leave out spin–orbit coupling."], "structure": {"cell": {"a": 4.879, "b": 29.611, "c": 4.977}, "sites": [["Ba", "2a", 0, 0, 0], ["Ba", "4j", 0, 0.3195, 0.5], ["Au", "4i", 0, 0.1313, 0], ["Sn", "2c", 0.5, 0, 0.5], ["Sn", "4i", 0, 0.2233, 0], ["Sn", "4i", 0, 0.4155, 0], ["Sn", "4j", 0, 0.0841, 0.5]], "relaxed_in": "r²SCAN", "starting_structure": "a calculated one from the Alexandria database"}, "values": {"mean_charges_e": {"Ba": 1.23, "Au": -1.06, "Sn": -0.22}, "charges_of_unlike_sites_e": {"Ba1": 1.13, "Ba2": 1.28, "Sn1": -0.25, "Sn2": -0.49, "Sn3": -0.09, "Sn4": -0.08}, "mean_basin_volumes_Å3": {"Ba": 27.7, "Au": 28.9, "Sn": 31.2}}, "ground_state": {"method": "r²SCAN", "program": "our DFT code", "energy_above_hull_meV_per_atom": 83, "magnetic_order": "none"}, "run_times": {"this_property": ["Our DFT code, r²SCAN single point with Bader charges (12 atoms, 240 k-points): 37 s on 16 vCPUs (Intel Xeon)."]}}